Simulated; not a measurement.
{"material": "amorphous Si₄₆Te₅₄", "nominal_atomic_percent": {"Si": 46.0, "Te": 54.0}, "how_its_cells_were_made": "A learned potential (a NEP) cooled 6 melts of about 100 atoms (starting temperature 1200 K) at 0.7 K/ps, under 0.3 GPa, and another, PET-MAD, annealed them. VASP, in r²SCAN+rVV10 without spin, then relaxed each glass's atoms and volume at 0 K. The melts were cooled under a load, which was chosen to bring six trial glasses near their measured densities. So fast a quench leaves more disorder than a real glass has, and the composition may really crystallise or unmix.", "cell": "Number 4 of 6. One cell's values scatter about the glass's.", "atoms_in_the_cell": {"Si": 46, "Te": 54}, "structure": {"method": "A learned potential's quench, last relaxed in r²SCAN+rVV10 by our DFT code.", "cubic_cell_side_angstrom": 14.671, "positions_angstrom": {"Si": [[1.5, 1.18, 9.28], [2.74, 2.34, 4.53], [7.35, 13.8, 12.24], [1.87, 3.24, 8.19], [3.84, 9.83, 1.23], [3.74, 13.35, 7.54], [9.63, 11.53, 10.69], [11.94, 9.13, 6.07], [10.31, 7.98, 4.83], [4.91, 0.02, 9.03], [6.16, 13.15, 10.3], [13.13, 14.38, 1.84], [9.55, 6.11, 1.62], [6.85, 0.57, 14.06], [4.84, 1.56, 5.42], [11.38, 11.37, 9.14], [5.44, 4.23, 2.53], [13.86, 7.8, 6.21], [11.26, 4.92, 7.27], [7.43, 11.81, 1.04], [1.77, 10.61, 2.05], [9.6, 6.54, 6.62], [11.17, 12.64, 7.12], [8.53, 0.68, 5.61], [8.53, 9.06, 3.74], [0.18, 1.31, 1.78], [14.66, 3.68, 14.23], [4.54, 9.36, 11.56], [11.29, 9.17, 8.33], [7.73, 7.41, 2.27], [4.12, 2.08, 12.2], [4.41, 11.6, 10.63], [9.4, 3.76, 14.01], [13.2, 6.18, 7.75], [9.71, 6.13, 13.91], [7.3, 2.84, 13.69], [13.21, 3.68, 10.46], [2.09, 8.66, 5.43], [5.49, 1.86, 7.68], [14.06, 11.48, 14.45], [12.9, 4.12, 12.76], [10.84, 1.18, 5.55], [5.98, 7.2, 5.36], [8.41, 7.97, 12.95], [3.28, 0.49, 10.65], [5.8, 6.48, 3.17]], "Te": [[14.12, 10.28, 12.23], [11.2, 2.28, 13.06], [6.69, 9.61, 5.39], [5.87, 4.65, 0.03], [6.89, 8.58, 0.24], [3.04, 9.38, 13.56], [2.93, 3.93, 2.6], [0.89, 3.41, 5.92], [12.17, 0.24, 7.48], [12.78, 7.7, 9.75], [0.81, 9.11, 7.58], [11.57, 7.01, 2.84], [0.48, 7.22, 4.12], [6.44, 7.63, 11.32], [4.29, 4.0, 8.52], [12.1, 13.1, 14.63], [4.36, 0.82, 14.4], [8.85, 12.88, 6.11], [3.96, 10.92, 8.19], [7.41, 5.34, 6.37], [9.53, 3.59, 1.87], [4.83, 13.7, 5.28], [13.98, 1.26, 10.55], [2.94, 4.39, 11.79], [8.05, 14.26, 1.36], [1.71, 5.48, 14.01], [2.49, 12.95, 11.65], [6.66, 2.34, 3.79], [6.93, 11.53, 13.26], [13.66, 11.99, 10.08], [9.04, 8.08, 8.53], [10.28, 9.6, 12.32], [1.37, 12.77, 0.76], [12.22, 6.42, 13.55], [0.85, 1.31, 14.01], [13.8, 3.61, 1.96], [12.67, 11.44, 5.43], [8.02, 1.83, 7.9], [1.68, 0.25, 3.54], [2.1, 11.04, 4.51], [11.2, 14.46, 3.36], [3.67, 7.51, 2.26], [14.25, 9.48, 1.35], [5.2, 11.7, 2.23], [0.4, 5.12, 9.31], [3.81, 7.19, 6.58], [1.31, 14.11, 7.44], [2.9, 8.04, 10.3], [9.47, 10.93, 2.32], [9.77, 13.91, 11.46], [6.46, 2.73, 11.32], [11.51, 3.59, 5.1], [10.82, 3.75, 9.46], [7.53, 11.25, 9.3]]}}, "density": {"method": "The volume that VASP's r²SCAN+rVV10 gave after the learned potential's quench.", "known_error": "It was about 4% under the measured density in 32 chalcogenide glasses and films.", "g_per_cm3": 4.3}, "thermal_conductivity": {"method": "Calculated by the harmonic theory of Allen and Feldman, in r²SCAN+rVV10 without spin, by our plane-wave PAW DFT code. That relaxed the cell's atoms again at its volume, to 0.003 eV/Å, and found its force constants by perturbation theory, at 300 eV and Γ. They were interpolated to 4×4×4 wavevectors. The long-ranged forces of the Born charges are left out in this cell, where the filled and empty levels at that k-point, which may be a defect's, lie within 0.5 eV, and the levels there are smeared by 0.05 eV. A mode's diffusivity sums its couplings to the others by the heat flux, and we gave that sum's delta function a Gaussian's standard deviation of 0.41 meV, which is four spacings of the lower half of the modes. The modes have Bose–Einstein statistics, and the structure is frozen at every temperature. Anharmonicity, the long free paths of sound waves, any electrons' heat and a film's interfaces are left out.", "known_error": "It usually reads low, and it failed its check on changes. For about 35 chalcogenide glasses and films at room temperature, it gave a median of about 0.75 of the measured value, and 0.6 to 1.15 for eight in ten. Most bulk selenides read about 0.7, as did Ge₂Sb₂Te₅, the best-measured film, while one laboratory's films and two Te-rich glasses mostly read high. It followed the changes among bulk Ge–Ga–Se glasses, but among like tellurides it did worse than assuming none. Other temperatures are unchecked, and many such glasses soften or crystallise below 600 K.", "at_300_k_w_per_m_k": 0.144, "along_x_y_and_z_at_300_k_w_per_m_k": [0.14, 0.137, 0.154], "by_temperature_w_per_m_k": {"100 K": 0.127, "150 K": 0.136, "200 K": 0.14, "250 K": 0.143, "300 K": 0.144, "400 K": 0.146, "500 K": 0.147, "600 K": 0.147}}, "run_times": ["r²SCAN+rVV10 relaxation, perturbation theory and Allen–Feldman sums in our DFT code (100 atoms): 655 s on 16 vCPUs (AMD EPYC)."]}